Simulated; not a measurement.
{"formula": "HfRhPt4", "space_group": "C2/m", "property": "electric field gradients and quadrupole couplings", "method": {"name": "r²SCAN", "program": "dft", "known_error": "These runs use's own PAW data, which differ from the ground state's."}, "notes": ["The gradients are for atoms at rest. Vzz is the tensor's principal value of largest size. A coupling is the size of eQVzz/h, for the isotope's tabulated quadrupole moment Q (Stone, IAEA, INDC(NDS)-0833, 2021). A site's number counts its element's sites in the structure's order.", "Spin–orbit coupling is left out, which can move the gradients at and beside Hf and Pt. In our tests it moved some heavy elements' by next to nothing, and Bi's in Bi₂Se₃ by over half."], "caution": "Some of these results are doubtful; see the notes after them.", "structure": {"cell": {"a": 4.867, "b": 8.483, "c": 4.839, "beta": 109.95}, "sites": [["Hf", "2a", 0, 0, 0], ["Rh", "2d", 0, 0.5, 0.5], ["Pt", "4g", 0, 0.3361, 0], ["Pt", "4h", 0, 0.168, 0.5]], "relaxed_in": "r²SCAN", "starting_structure": "a calculated one from the Alexandria database"}, "values": {"sites": {"Hf": {"Vzz_1e21_V_per_m2": 6.57, "asymmetry": 0.73, "isotope": "177Hf", "quadrupole_coupling_size_MHz": 536, "highest_NQR_line_MHz": 108}, "Rh": {"Vzz_1e21_V_per_m2": 2.55, "asymmetry": 0.5}, "Pt1": {"Vzz_1e21_V_per_m2": 4.55, "asymmetry": 0.57, "Vzz_axis": "at 90° to its shortest bond (to Pt)"}, "Pt2": {"Vzz_1e21_V_per_m2": 3.34, "asymmetry": 0.94, "Vzz_axis": "at 86° to its shortest bond (to Pt)"}}}, "ground_state": {"method": "r²SCAN", "program": "dft", "energy_above_hull_meV_per_atom": 80, "magnetic_order": "none"}, "notes_on_the_results": {"notes": ["By Löwdin's projections in the DFT code, Pt1's d orbitals hold 9.00 electrons, and dxy + dx²−y² − (dxz + dyz)/2 − dz² is 0.00, with z along the axis of Vzz; Pt2's d orbitals hold 8.93 electrons, and dxy + dx²−y² − (dxz + dyz)/2 − dz² is −0.01, with z along the axis of Vzz. These counts move charge from anions to cations, so they compare only between sites with like neighbours, and to about 0.03 electron. A positive imbalance makes Vzz more positive, but uneven p orbitals, which aren't counted, often outweigh it.", "The gradient at Pt1 and Pt2 is what is left of large parts that cancel.", "At Hf and Rh, a coarser mesh of k-points may change the gradient by up to a quarter, or by 0.04 × 10²¹ V/m² where it is small.", "We haven't compared a gradient at Pt1 and Pt2 with measurement, so the known error doesn't cover it.", "Where the asymmetry is near 1, Vzz's sign and axis say little."]}, "run_times": {"this_property": ["r²SCAN single point with electric field gradients (6 atoms, 4,500 k-points): 1.9 min on 16 vCPUs (Intel Xeon).", "r²SCAN single point with electric field gradients on a coarser k-mesh as a check (6 atoms, 13×13×13 k-mesh): 2.9 min on 4 vCPUs (Intel Xeon).", "r²SCAN single point (6 atoms, 10×10×10 k-mesh): 59 s on 4 vCPUs (Intel Xeon).", "Together these used 45 vCPU-minutes."]}}